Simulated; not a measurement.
{"formula": "KI2", "space_group": "C2/m", "property": "electric field gradients and quadrupole couplings", "method": {"name": "r²SCAN+rVV10", "program": "dft", "known_error": "In our tests on 74 crystals, 83 quadrupole couplings of various elements lay typically 10% from the measured ones, and within 25% four times in five, though small ones can be far off."}, "notes": ["The gradients are for atoms at rest. Vzz is the tensor's principal value of largest size. A coupling is the size of eQVzz/h, for the isotope's tabulated quadrupole moment Q (Stone, IAEA, INDC(NDS)-0833, 2021). A site's number counts its element's sites in the structure's order.", "Spin–orbit coupling is left out, which can move the gradients at and beside I. In our tests it moved some heavy elements' by next to nothing, and Bi's in Bi₂Se₃ by over half.", "The remaining notes are on the crystal's structure and ground state.", "The gap of a halide in r²SCAN+rVV10 is typically 25 to 35% too narrow, by our tests.", "With spin–orbit coupling a gap in r²SCAN+rVV10 is usually too narrow, so it needn't be nearer the real one than the gap without."], "structure": {"cell": {"a": 23.361, "b": 4.81, "c": 4.922, "beta": 96.03}, "sites": [["K", "4i", 0.1599, 0, 0.1888], ["I", "4i", 0.3138, 0, 0.304], ["I", "4i", 0.4458, 0, 0.103]], "relaxed_in": "r²SCAN+rVV10", "starting_structure": "a guess, made by putting other elements into another crystal's structure, and relaxing or resizing it with learned potentials"}, "values": {"sites": {"K": {"Vzz_1e21_V_per_m2": 0.81, "asymmetry": 0.28, "isotope": "39K", "quadrupole_coupling_size_MHz": 1.18, "highest_NQR_line_MHz": 0.596}, "I1": {"Vzz_1e21_V_per_m2": 22.0, "asymmetry": 0.01, "Vzz_axis": "towards a neighbouring I", "isotope": "127I", "quadrupole_coupling_size_MHz": 367, "highest_NQR_line_MHz": 110}, "I2": {"Vzz_1e21_V_per_m2": 116, "asymmetry": 0.03, "Vzz_axis": "towards a neighbouring I", "isotope": "127I", "quadrupole_coupling_size_MHz": 1924, "highest_NQR_line_MHz": 577}}}, "ground_state": {"method": "r²SCAN+rVV10", "program": "dft", "energy_above_hull_meV_per_atom": 27, "magnetic_order": "none"}, "notes_on_the_results": {"notes": ["By Löwdin's projections, I1's p orbital along the axis of Vzz holds 1.76 electrons, and the two across it 1.93 each on average; I2's p orbital along the axis of Vzz holds 1.20 electrons, and the two across it 1.97 each on average. These counts move charge from anions to cations, so they compare only between sites with like neighbours, and to about 0.03 electron. In our tests such counts followed large changes of a gradient, but not always those of about 10%."]}, "run_times": {"this_property": ["r²SCAN+rVV10 single point with electric field gradients (6 atoms, 160 k-points): 11 s on 4 vCPUs (AMD EPYC).", "r²SCAN+rVV10 single point (6 atoms, 160 k-points): 15 s on 4 vCPUs (AMD EPYC).", "Together these used 1.7 vCPU-minutes."]}}